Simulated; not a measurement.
{"what": "The least recoil energy that knocks HfCl₂ off a surface, as in sputtering and in the ion step of plasma atomic layer etching", "surface": "bare amorphous HfO₂, then modified (added HCl: 3 in the cell, or 2.5 per nm²)", "kick": "It's given to the group HfCl₂, led by its Hf, with ligands that it shared with its neighbours, along the outward normal. All its atoms get the same velocity, whereas a real collision usually hits one. Of a recoil of the Hf alone, only 72% would be the motion of the group as a whole, so its threshold could be quite different.", "series": "Other records change the material, its ending, the modifier, its coverage, the kicked atoms or the angle.", "method": "Born–Oppenheimer molecular dynamics in plane-wave PAW DFT, with r²SCAN in VASP, a cutoff of 400 eV and no dipole correction. It has Γ alone, Gaussian smearing of 0.08 eV, whose free energy it follows, and the PAW files Cl, H, Hf_pv and O.", "search": "The kicked atoms are given one common velocity, and the rest start still, at 0 K. Velocity Verlet moves them on VASP's forces, with no thermostat and a time step that keeps each move under about 0.1 Å. As bonds stretch, the electrons are solved again from spin-polarised starts, and a lower state is taken. A trial near the threshold then goes back to about where that state became the lower. The energy that it still gains is added to the outward motion of the kicked atoms and their ligands. A trial ends once the leading atom has turned back, or has come clear, with whatever it carries, by 2.5 Å more than the covalent radii's sum and at least 4 Å, or by 0.8 Å less once it's over the whole slab and pulled by under 0.2 eV/Å. One that does neither in 1.6 ps or 700 steps, or that nears the slab's next image, counts as not leaving. One that is clear counts as leaving if it has energy to spare. That is its kinetic energy along the normal, less the binding that remains and the numerical drift of the total energy, of which a hot molecule, or one with atoms that weren't kicked, is charged only its rise's share. The binding comes from the slab and the fragment calculated apart, each neutral and as it stands. Kicks are tried until one that takes it off and one that doesn't lie within 6%. That assumes that a stronger kick never does less, which can fail where the atom runs into others or can take them with it. Where that seemed likely, a weaker kick was tried too.", "limits": "This is one site and one direction, and counts only the first flight. What leaves is taken to be neutral, and the electrons stay in their lowest state that was found. Their total spin is free to change, which a real flight may be too quick for, and would then cost more. There are no vibrations, which would spread the threshold, and no spin–orbit coupling, which would lower it for a heavy open-shell atom. It isn't the ion energy at which sputtering begins, since an ion passes on only part of its energy, and that has to be turned outwards.", "check_against_measurements": "Three thresholds in r²SCAN were checked against electron-beam damage. A threshold's largest part is the energy to free an atom, which was checked by 24 elements' cohesive energies, without zero-point or spin–orbit terms. In r²SCAN those are a mean of 0.36 eV (6%) off, and the differences between elements 0.51 eV (25%), of which 94% have the right sign. The three thresholds meet the marks that were set beforehand, and those differences miss theirs, of 20%. Neither check has a surface of this sort, so it's unchecked.", "slab": "Hf₂₈Cl₃H₉O₅₉, over 119 Å². The slab was cut from a glass that the learned potential PET-MAD-S 1.6 quenched from the melt, and that r²SCAN+rVV10 relaxed to zero stress. Its lower part is held, and carries three split water molecules. That potential placed the water, and annealed the slab, and r²SCAN+rVV10 then chose among several forms. Of the surface before its modification: This is one patch of 1.2 nm² of one glass, whose sites differ from each other and from other patches'. The modified layer is the lowest, in r²SCAN+rVV10 in our DFT code, of those that learned potentials proposed after 5,541 trial structures. A plasma leaves a layer that is less ordered, and often thicker. Its lattice is r²SCAN+rVV10's, from our DFT code. Its free atoms were relaxed in r²SCAN in VASP, to a largest force of 0.02 eV/Å.", "threshold_in_r²SCAN": {"eV": 15.9, "between_eV": [15.55, 16.28], "found": "as the middle of those two kicks, to within 2.3%", "the_Hf_leaves_just_above_it_as": "HfCl₂O"}, "the_kicked_atoms": {"about": "In r²SCAN, before the kick. Bonds are judged by distance, up to 1.25 times the covalent radii's sum, but none is counted between a compound's cations, and only one for an H on a non-metal. Bader's charges scatter by about 0.1 e between like atoms.", "kicked_mass_Da": 249.4, "depth_of_the_Hf_under_the_highest_atom_Å": 1.56, "bonds_to_the_rest_Å": {"Hf–O": [1.93, 1.97, 2.09, 2.2, 2.31], "Cl–Hf": [2.54, 2.55, 2.91]}, "bonds_within_the_group_Å": {"Hf–Cl": [2.77, 3.16]}, "in_the_way": "Going straight, a kicked Hf would pass 1.76 Å from O 80. They're 2.09 Å apart at rest, and their covalent radii sum to 2.41. So it probably has to squeeze past, and the threshold may not be a measure of its bonds alone.", "Bader_charges_e": {"the_kicked_Hf": 2.57, "the_whole_group": 1.19, "mean_of_the_atoms_that_hold_it": {"Hf": 2.6, "O": -1.3}}, "the_slab's_gap_on_these_k_points_eV": 4.24}, "frozen_removal_energy": {"about": "The energy to take the kicked atoms far away with every atom frozen, theirs and the slab's, as single points on the r²SCAN structure. The slab and the free atoms are each neutral, and each the lowest that a few starting spins led to. The other methods start from r²SCAN's electronic states, and only rVV10 has long-range dispersion. Nothing relaxes, so it's more than a desorption energy.", "eV": {"r²SCAN": 21.88, "r²SCAN+rVV10": 22.43, "PBEsol": 21.51, "RPBE": 18.66, "HSE06": 21.88}, "the_methods": "agree that it costs energy", "spread_eV": 3.77, "spread_%_of_r²SCAN's": 17.2, "moments_in_r²SCAN_μB": {"free HfCl₂": 2, "the slab that is left": 2.0}}, "trials_in_r²SCAN": [{"kick_eV": 13.55, "outcome": "the Hf turned back", "after_fs": 237, "steps_calculated": 158, "highest_rise_of_the_group's_centre_Å": 3.24, "drift_of_the_total_energy_%_of_the_kick": 3.2}, {"kick_eV": 14.85, "outcome": "the Hf turned back", "after_fs": 291, "steps_calculated": 194, "highest_rise_of_the_group's_centre_Å": 3.64, "drift_of_the_total_energy_%_of_the_kick": 3.2}, {"kick_eV": 15.55, "outcome": "the Hf turned back", "after_fs": 459, "steps_calculated": 306, "highest_rise_of_the_group's_centre_Å": 4.06, "drift_of_the_total_energy_%_of_the_kick": 4.6}, {"kick_eV": 16.28, "outcome": "HfCl₂O leaves", "after_fs": 291, "steps_calculated": 194, "highest_rise_of_the_group's_centre_Å": 4.45, "binding_that_remains_eV": 0.23, "spare_eV": 0.02, "drift_of_the_total_energy_%_of_the_kick": 3.1}, {"kick_eV": 17.18, "outcome": "HfCl₂O leaves", "after_fs": 253, "steps_calculated": 169, "highest_rise_of_the_group's_centre_Å": 4.64, "kinetic_energy_along_the_normal_eV": 1.13, "binding_that_remains_eV": 0.24, "spare_eV": 0.75, "drift_of_the_total_energy_%_of_the_kick": 2.7}, {"kick_eV": 21.77, "outcome": "HfCl₂O leaves", "after_fs": 205, "steps_calculated": 137, "highest_rise_of_the_group's_centre_Å": 5.39, "kinetic_energy_along_the_normal_eV": 5.39, "binding_that_remains_eV": 0.25, "spare_eV": 4.94, "drift_of_the_total_energy_%_of_the_kick": 2.1}, {"kick_eV": 30.92, "outcome": "HfCl₂O leaves", "after_fs": 169, "steps_calculated": 113, "highest_rise_of_the_group's_centre_Å": 5.71, "kinetic_energy_along_the_normal_eV": 10.39, "binding_that_remains_eV": 0.25, "spare_eV": 9.89, "drift_of_the_total_energy_%_of_the_kick": 1.5}], "the_slowest_flight_that_left": {"about": "In r²SCAN, after the kick of 16.28 eV. The rise, the kinetic energy and the pull are along the normal, for the centre of mass of the kicked atoms with any ligands that hung on them, less any that have broken away. Their moment is that within the PAW spheres, which hold only part of it.", "columns": ["fs", "rise_Å", "kinetic_energy_eV", "the_cell's_potential_energy_eV", "pull_back_eV_per_Å", "moment_μB"], "rows": [[14.8, 0.51, 14.02, 1.84, 6.47, 0.0], [31.3, 1.02, 11.03, 2.94, 5.18, 0.0], [49.3, 1.52, 8.81, 4.21, 3.18, 0.0], [68.8, 2.01, 7.49, 5.34, 3.75, 0.0], [91.3, 2.51, 5.37, 7.32, 4.2, 0.0], [118.3, 3.01, 4.03, 9.01, 1.56, 0.0], [151.3, 3.5, 1.7, 10.64, 3.12, 0.0], [206.8, 4.0, 0.62, 11.64, 0.03, 0.0]], "hardest_pull_eV_per_Å": 6.47, "at_a_rise_of_Å": 0.51, "as_HfCl₂O_comes_clear": {"angle_from_the_normal_deg": 41, "kinetic_energy_of_its_sideways_motion_eV": 0.29, "kinetic_energy_of_its_rotation_and_vibration_eV": 1.21, "kinetic_energy_of_the_slab_eV": 2.75, "largest_move_of_an_atom_of_the_slab_Å": 1.69}}, "tests_of_the_method": {"The frozen removal energy in r²SCAN on a shifted 2×2 mesh": {"eV": 21.87, "difference_eV": -0.01, "difference_%": 0.0}, "The frozen removal energy in r²SCAN with harder or semicore PAW files at 600 eV": {"eV": 21.64, "difference_eV": -0.23, "difference_%": -1.1}}, "structure": {"about": "In Å, with atoms counted from 0.", "cell": [[11.045, 0.0, 0.0], [-0.301, 10.819, 0.0], [0.0, 0.0, 25.5]], "symbols": ["O", "O", "O", "Hf", "Hf", "O", "O", "O", "Hf", "O", "Hf", "Hf", "O", "O", "O", "O", "O", "Hf", "O", "Hf", "Hf", "O", "O", "O", "O", "O", "O", "Hf", "O", "O", "Hf", "O", "Hf", "Hf", "O", "Hf", "O", "O", "O", "Hf", "O", "H", "H", "O", "H", "H", "O", "H", "H", "O", "Hf", "O", "O", "O", "O", "O", "Hf", "Hf", "O", "O", "Hf", "O", "O", "Hf", "O", "O", "O", "O", "Hf", "O", "Hf", "O", "Hf", "O", "O", "O", "O", "Hf", "O", "Hf", "O", "Hf", "Hf", "O", "O", "O", "O", "Hf", "O", "O", "O", "O", "Hf", "Cl", "Cl", "H", "Cl", "H", "H"], "positions": [[4.261, 1.958, 4.916], [9.528, 8.735, 4.066], [10.165, 4.413, 4.75], [1.026, 4.792, 4.981], [-0.088, 9.996, 4.558], [4.146, 7.474, 2.655], [6.901, 8.256, 4.61], [1.971, 3.436, 3.627], [3.057, 7.979, 4.209], [5.046, 4.194, 6.951], [2.333, 1.742, 4.914], [5.618, 2.347, 6.356], [9.872, 0.572, 5.287], [7.57, 2.533, 5.751], [1.544, 9.102, 3.87], [0.983, 5.385, 6.872], [2.018, 6.307, 4.3], [8.725, 8.243, 5.782], [9.403, 6.454, 6.39], [8.717, 4.309, 6.109], [5.617, 9.168, 6.042], [10.53, 9.066, 6.431], [4.279, 2.08, 8.061], [5.564, 0.263, 6.567], [1.72, 0.124, 5.932], [3.958, 7.954, 6.117], [6.887, 7.56, 6.973], [8.797, 1.012, 6.78], [7.66, 9.826, 6.836], [9.74, 2.813, 7.216], [-0.152, 6.857, 7.828], [7.726, 4.499, 7.956], [0.732, 10.249, 7.7], [0.517, 3.438, 7.92], [1.548, 3.061, 6.13], [6.206, 5.764, 7.69], [1.466, 8.172, 7.661], [6.846, 1.814, 8.203], [5.192, 9.052, 8.168], [3.387, 7.977, 8.179], [6.962, 5.309, 5.578], [6.879, 6.044, 4.958], [6.892, 8.544, 3.691], [1.034, 0.885, 3.479], [0.503, 1.544, 3.021], [2.618, 3.776, 3.006], [4.565, 9.685, 4.312], [4.377, 10.627, 4.22], [3.936, 6.808, 2.0], [4.217, 6.119, 8.329], [4.045, 3.973, 8.832], [9.411, 8.066, 8.847], [9.957, 0.154, 8.23], [10.327, 5.039, 8.615], [5.75, 4.35, 9.939], [2.77, 10.14, 8.541], [5.244, 0.322, 8.66], [7.389, 8.724, 8.765], [0.961, 1.469, 8.336], [3.903, 2.868, 10.851], [7.443, 3.103, 9.628], [-0.043, 3.117, 10.205], [0.474, 6.811, 9.916], [4.825, 4.704, 11.904], [6.779, 6.862, 9.389], [0.427, 9.873, 9.713], [4.352, 0.193, 10.466], [6.72, 10.426, 9.583], [10.737, 1.029, 9.954], [8.375, 4.682, 10.715], [10.358, 5.102, 10.596], [8.826, 1.74, 10.183], [2.24, 10.052, 10.698], [2.104, 3.854, 9.123], [6.435, 1.81, 10.915], [7.922, 8.618, 10.939], [3.03, 8.105, 10.242], [10.176, 8.578, 10.777], [6.19, 6.007, 12.324], [7.607, 6.57, 11.158], [5.587, 3.117, 13.032], [7.594, 11.089, 11.313], [4.768, 1.37, 12.02], [1.538, 1.182, 11.031], [9.576, 10.476, 11.288], [6.214, -0.111, 12.571], [0.938, 4.954, 11.779], [1.871, 3.202, 11.089], [9.596, 6.766, 11.631], [3.318, 5.315, 10.799], [3.078, 10.64, 12.634], [0.999, 8.57, 11.836], [1.97, 6.798, 11.37], [2.751, 2.899, 13.461], [8.219, 12.557, 13.283], [2.475, 10.689, 13.386], [3.374, 6.467, 13.463], [6.549, 3.005, 13.198], [5.886, -0.955, 12.904]], "held_atoms": [0, 1, 2, 3, 4, 5, 6, 7, 8, 9, 10, 11, 12, 13, 14, 15, 16, 17, 18, 19, 20, 21, 22, 23, 24, 25, 26, 27, 28, 29, 30, 31, 32, 33, 34, 35, 36, 37, 38, 39, 40, 41, 42, 43, 44, 45, 46, 47, 48], "kicked_atoms": [63, 96, 93], "direction_of_the_kick": [0, 0, 1], "moves_of_over_0.2_Å_by_the_end_of_the_trial_at_16.28_eV": {"O 49": [-0.13, 0.05, 0.17], "O 53": [0.21, 0.02, 0.18], "O 54": [0.16, -0.07, -0.37], "Hf 57": [-0.14, -0.03, 0.14], "O 59": [-0.09, 0.32, 0.03], "Hf 63": [-1.19, 1.22, 4.71], "O 66": [0.06, 0.22, 0.04], "O 67": [-0.12, -0.03, 0.19], "O 69": [0.14, -0.22, 0.15], "Hf 70": [0.09, -0.1, 0.2], "Hf 72": [0.08, 0.37, 0.05], "O 74": [0.09, 0.18, 0.11], "O 76": [-0.21, 0.27, 0.49], "O 78": [0.32, 0.33, 0.25], "Hf 79": [-0.03, -0.2, 0.07], "O 80": [-0.86, -0.39, 0.68], "Hf 81": [-0.09, 0.19, 0.2], "Hf 82": [0.03, 0.4, 0.04], "O 84": [-0.22, -0.09, -0.1], "O 85": [-0.11, 0.33, 0.15], "O 86": [0.38, 0.06, 0.06], "Hf 87": [0.01, 0.02, -0.21], "O 89": [-0.41, 2.24, 5.55], "O 90": [-0.08, 0.49, 0.04], "O 91": [-0.45, 0.1, 0.41], "Hf 92": [-0.44, 0.44, 0.3], "Cl 93": [-0.59, 1.53, 3.89], "Cl 94": [0.67, -0.44, 0.1], "H 95": [-0.02, 0.53, 0.08], "Cl 96": [2.33, -0.24, 3.73], "H 97": [-1.17, -0.15, 1.22], "H 98": [0.02, 0.53, 0.51]}}, "run_times": ["r²SCAN relaxation in VASP (99 atoms): 991 s on 16 vCPUs (AMD EPYC).", "single point in VASP (r²SCAN), 10 runs (95 to 99 atoms): 157 to 2,342 s each on 16 vCPUs (AMD EPYC, Intel Xeon).", "single points of a free atom or molecule in VASP, in several spin states (r²SCAN), 6 runs (3 to 4 atoms): 120 to 1,132 s each on 16 vCPUs (AMD EPYC, Intel Xeon).", "a leg of a r²SCAN trajectory in VASP, 27 runs (99 atoms): 564 to 5,078 s each on 16 vCPUs (AMD EPYC, Intel Xeon).", "single points in VASP (r²SCAN, r²SCAN+rVV10, PBEsol, RPBE), 2 runs (96 to 99 atoms): 362 to 1,298 s each on 16 vCPUs (AMD EPYC).", "single points of a free atom or molecule in VASP, in several spin states (r²SCAN, r²SCAN+rVV10, PBEsol, RPBE) (3 atoms): 498 s on 16 vCPUs (AMD EPYC).", "r²SCAN single point in VASP, with Bader's charges by critic2 (99 atoms): 266 s on 16 vCPUs (AMD EPYC).", "single points in VASP (r²SCAN, HSE06), 2 runs (96 to 99 atoms): 1,269 to 3,111 s each on 16 vCPUs (AMD EPYC, Intel Xeon).", "single points of a free atom or molecule in VASP, in several spin states (r²SCAN, HSE06) (3 atoms): 635 s on 16 vCPUs (AMD EPYC)."]}